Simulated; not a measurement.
{"material": "amorphous SrO on SiGe", "family": "amorphous insulators on silicon, germanium and other cubic channels", "design": {"channel": "SiGe", "host": "Sr", "guest": null, "share": 0.3, "nitrogen": 0}, "what": "one periodic stack of amorphous SrO and SiGe(001), with two interfaces", "formula": "Sr58Ge44O74Si44", "method": "A stack is periodic, with two abrupt interfaces on SiGe(001), and has no native oxide, interlayer, hydrogen or fixed charge. The insulator has just enough extra anions to take the electrons of the faces' cut bonds. The channel is an unstrained, ordered cell of eight atoms, and not a random alloy. The insulator was melted and quenched between the faces by the learned potential PET-MAD, with every mass set to 25 u, under restraints that keep the channel whole, its back bonds free of anions, the anions apart and the film unpolarised. Then r²SCAN relaxed it for up to about eight steps at one k-point, with the channel's inner planes held, and lined up the two sides by the potentials at their atoms. The insulator's edges are medians over 6 cells of the glass alone, which PET-MAD quenched and r²SCAN relaxed. They are from PBE0 with 1/ε∞ of exact exchange, in one snapshot of PET-MAD's zero-point and 300 K vibrations. The channel's edges are HSE06's at r²SCAN's lattice, with the valence edge raised as spin–orbit coupling raises r²SCAN's. The code is our DFT code, but for the channel's lattice and spin–orbit shift and the glass's ε∞, which are VASP's.", "check_against_measurements": {"summary": "This method failed its check, against internal photoemission from one group on 12 channels and photoemission from seven groups on silicon. Between channels, a change in the insulator's conduction edge over the channel's valence edge was 0.68 eV off (root mean square), where 0.5 was allowed and predicting no change gives 0.70. A change of insulator was 0.69 eV off for electrons, against 0.64, and 0.87 for holes, against 0.92. Without silica, both were about twice as far off as predicting no change. Against internal photoemission, the conduction edges of insulators other than silica lay 0.5 eV too low on silicon, on average, and 0.5 eV too high on germanium. Barriers for holes were 0.7 eV too high on average, and Al₂O₃'s and HfO₂'s on silicon 0.9 to 2.3 eV too high. Nine of the alloy channels weren't compared, SiGe among them. The channel's gap, which the barrier for electrons subtracts, is unchecked, as are the density, the permittivity and the bonds.", "properties": {}}, "caveats": ["The potential feels no long-range field, and it sets where the ions near the interface end up, and so the interface's dipole. Melting eight pairs again in r²SCAN moved their mean barriers by up to 0.7 eV, and the standard errors leave that out.", "A stack has a gap if r²SCAN gives it over 0.3 eV at its one k-point. The others are averaged in, and the mean is unsound if they are the majority.", "By our own rule, a cell is partly crystallised if its cations' strongest Bragg peak is over half a perfect crystal's. Glassy ones have 0.15 to 0.4 of it, and some lie between.", "The hybrid's gaps of these glasses can miss those of real films by about 2 eV either way. Silica's is 9.9 eV against a measured 8.9 (Afanas'ev and Stesmans, 2000)."], "this_stack": {"electron_barrier_ev": 1.4, "hole_barrier_ev": 1.845, "r2scan_gap_at_one_k_point_ev": 1.135}, "mean_of_all_stacks": {"electron_barrier_ev": 1.232, "hole_barrier_ev": 2.012, "percent_with_a_gap": 100.0}, "partly_crystallised": false, "strongest_bragg_peak_of_the_cations": 0.235, "mean_atom_of_the_channel_faces": {"bonds_to_insulator_anions": 2.0, "bonds_to_insulator_cations": 0.0, "bonds_along_the_face": 0.0, "share_with_under_four_bonds": 0.0}, "largest_force_left_ev_angstrom": 0.474, "quench_ps": 13.8, "structure_from_learned_potential": {"lattice_angstrom": [[11.106, 0.0, 0.0], [0.0, 11.106, 0.0], [0.0, 0.0, 36.437]], "sites_fractional": [["Si", 0.984, 0.9839, 0.3829], ["Ge", 0.2717, 0.2734, 0.381], ["Si", 0.0357, 0.5195, 0.383], ["Ge", 0.2412, 0.7408, 0.3766], ["Si", 0.5257, 0.0315, 0.3816], ["Ge", 0.74, 0.2388, 0.3845], ["Si", 0.4863, 0.4824, 0.3841], ["Ge", 0.7704, 0.7714, 0.3777], ["Si", 0.1263, 0.3793, 0.3429], ["Ge", 0.387, 0.1327, 0.3429], ["Si", 0.1193, 0.8809, 0.3429], ["Ge", 0.3889, 0.6235, 0.3426], ["Si", 0.6229, 0.3761, 0.3456], ["Ge", 0.8841, 0.129, 0.345], ["Si", 0.6212, 0.8837, 0.3434], ["Ge", 0.8894, 0.6224, 0.3442], ["Si", 0.0052, 0.2522, 0.3058], ["Ge", 0.2505, 0.0053, 0.3061], ["Si", 0.0046, 0.7514, 0.3046], ["Ge", 0.2514, 0.5035, 0.3047], ["Si", 0.5077, 0.2548, 0.3045], ["Ge", 0.751, 0.0057, 0.3056], ["Si", 0.5063, 0.7533, 0.3051], ["Ge", 0.7491, 0.502, 0.3069], ["Si", 0.1223, 0.125, 0.2667], ["Ge", 0.3778, 0.375, 0.2667], ["Si", 0.1223, 0.625, 0.2667], ["Ge", 0.3778, 0.875, 0.2667], ["Si", 0.6223, 0.125, 0.2667], ["Ge", 0.8778, 0.375, 0.2667], ["Si", 0.6223, 0.625, 0.2667], ["Ge", 0.8778, 0.875, 0.2667], ["Si", 0.0027, 0.0, 0.2286], ["Ge", 0.2472, 0.25, 0.2286], ["Si", 0.0027, 0.5, 0.2286], ["Ge", 0.2472, 0.75, 0.2286], ["Si", 0.5027, 0.0, 0.2286], ["Ge", 0.7472, 0.25, 0.2286], ["Si", 0.5027, 0.5, 0.2286], ["Ge", 0.7472, 0.75, 0.2286], ["Si", 0.1223, 0.375, 0.1905], ["Ge", 0.3778, 0.125, 0.1905], ["Si", 0.1223, 0.875, 0.1905], ["Ge", 0.3778, 0.625, 0.1905], ["Si", 0.6223, 0.375, 0.1905], ["Ge", 0.8778, 0.125, 0.1905], ["Si", 0.6223, 0.875, 0.1905], ["Ge", 0.8778, 0.625, 0.1905], ["Si", 0.0027, 0.25, 0.1524], ["Ge", 0.2472, 0.0, 0.1524], ["Si", 0.0027, 0.75, 0.1524], ["Ge", 0.2472, 0.5, 0.1524], ["Si", 0.5027, 0.25, 0.1524], ["Ge", 0.7472, 0.0, 0.1524], ["Si", 0.5027, 0.75, 0.1524], ["Ge", 0.7472, 0.5, 0.1524], ["Si", 0.1223, 0.125, 0.1143], ["Ge", 0.3778, 0.375, 0.1143], ["Si", 0.1223, 0.625, 0.1143], ["Ge", 0.3778, 0.875, 0.1143], ["Si", 0.6223, 0.125, 0.1143], ["Ge", 0.8778, 0.375, 0.1143], ["Si", 0.6223, 0.625, 0.1143], ["Ge", 0.8778, 0.875, 0.1143], ["Si", 0.9984, 0.0011, 0.0754], ["Ge", 0.2525, 0.2461, 0.0758], ["Si", 0.0059, 0.4954, 0.0759], ["Ge", 0.2457, 0.7518, 0.0754], ["Si", 0.5085, 0.9932, 0.0766], ["Ge", 0.7452, 0.2531, 0.075], ["Si", 0.495, 0.5086, 0.0747], ["Ge", 0.7512, 0.7488, 0.0752], ["Si", 0.1368, 0.3799, 0.0377], ["Ge", 0.3789, 0.1078, 0.0392], ["Si", 0.1045, 0.8606, 0.0377], ["Ge", 0.3864, 0.6507, 0.0338], ["Si", 0.605, 0.3716, 0.038], ["Ge", 0.8847, 0.1361, 0.0363], ["Si", 0.6333, 0.8799, 0.0362], ["Ge", 0.8791, 0.617, 0.0378], ["Si", 0.0403, 0.2374, 0.0004], ["Ge", 0.2315, 0.9896, 0.0026], ["Si", 0.0088, 0.7148, 0.9958], ["Ge", 0.246, 0.5279, 0.9991], ["Si", 0.5076, 0.2187, 0.0009], ["Ge", 0.7383, 0.0285, 0.9969], ["Si", 0.5374, 0.7566, 0.9928], ["Ge", 0.7237, 0.5122, 0.0024], ["O", 0.0184, 0.1171, 0.727], ["O", 0.6711, 0.6049, 0.6396], ["O", 0.5482, 0.8447, 0.7787], ["Sr", 0.539, 0.1201, 0.4725], ["O", 0.4359, 0.7326, 0.686], ["Sr", 0.7995, 0.2726, 0.9353], ["O", 0.5924, 0.2316, 0.6392], ["Sr", 0.3369, 0.061, 0.6037], ["Sr", 0.9451, 0.2182, 0.5879], ["Sr", 0.2635, 0.7231, 0.79], ["Sr", 0.882, 0.962, 0.7018], ["O", 0.7787, 0.5309, 0.5005], ["O", 0.0039, 0.4556, 0.7868], ["O", 0.371, 0.7835, 0.8457], ["O", 0.2248, 0.3204, 0.8874], ["O", 0.2918, 0.8215, 0.5723], ["O", 0.239, 0.9489, 0.9559], ["Sr", 0.2133, 0.404, 0.779], ["O", 0.9129, 0.0964, 0.8139], ["Sr", 0.7243, 0.4047, 0.6594], ["Sr", 0.726, 0.569, 0.5751], ["Sr", 0.9663, 0.6351, 0.5279], ["Sr", 0.0503, 0.9693, 0.7793], ["Sr", 0.9658, 0.6564, 0.755], ["O", 0.3111, 0.0549, 0.671], ["O", 0.6252, 0.1436, 0.9856], ["O", 0.2643, 0.9108, 0.7564], ["Sr", 0.517, 0.4384, 0.9389], ["Sr", 0.2185, 0.7962, 0.6967], ["Sr", 0.3887, 0.2617, 0.8513], ["O", 0.986, 0.4656, 0.4208], ["Sr", 0.4506, 0.2347, 0.6865], ["O", 0.9625, 0.8508, 0.5132], ["O", 0.7053, 0.3048, 0.803], ["O", 0.0361, 0.3066, 0.6413], ["Sr", 0.85, 0.7274, 0.651], ["O", 0.1119, 0.6171, 0.983], ["O", 0.8764, 0.8877, 0.3918], ["O", 0.5641, 0.4398, 0.7083], ["O", 0.5128, 0.5507, 0.5663], ["O", 0.5632, 0.5805, 0.8905], ["Sr", 0.3911, 0.9837, 0.8134], ["O", 0.5933, 0.895, 0.5865], ["O", 0.7779, 0.3638, 0.5788], ["O", 0.0572, 0.7645, 0.8109], ["O", 0.5356, 0.8239, 0.954], ["O", 0.5901, 0.2807, 0.5117], ["Sr", 0.2954, 0.5651, 0.4469], ["Sr", 0.2503, 0.9965, 0.4394], ["O", 0.3947, 0.4557, 0.8122], ["Sr", 0.0725, 0.1881, 0.8553], ["Sr", 0.708, 0.4518, 0.8571], ["Sr", 0.773, 0.5162, 0.4356], ["O", 0.3177, 0.4428, 0.4968], ["Sr", 0.1049, 0.4596, 0.9236], ["O", 0.6127, 0.2803, 0.8947], ["O", 0.204, 0.5729, 0.6502], ["O", 0.0497, 0.988, 0.8866], ["Sr", 0.12, 0.7248, 0.6087], ["O", 0.5096, 0.1268, 0.7448], ["Sr", 0.8012, 0.3195, 0.5146], ["Sr", 0.4814, 0.92, 0.7189], ["Sr", 0.2416, 0.1297, 0.7364], ["O", 0.6718, 0.9608, 0.8523], ["Sr", 0.4735, 0.8731, 0.53], ["O", 0.5369, 0.5412, 0.4216], ["O", 0.1243, 0.5611, 0.5644], ["O", 0.6891, 0.875, 0.684], ["O", 0.4323, 0.2536, 0.9654], ["Sr", 0.5907, 0.7569, 0.8389], ["O", 0.1405, 0.6183, 0.3931], ["Sr", 0.997, 0.9754, 0.948], ["O", 0.7814, 0.0197, 0.9497], ["O", 0.7367, 0.7309, 0.4235], ["Sr", 0.838, 0.8975, 0.4625], ["Sr", 0.997, 0.5794, 0.8442], ["Sr", 0.0129, 0.2494, 0.4433], ["Sr", 0.9009, 0.8762, 0.8486], ["Sr", 0.5256, 0.7852, 0.4404], ["O", 0.3764, 0.0619, 0.8813], ["O", 0.027, 0.0288, 0.4228], ["O", 0.7504, 0.4713, 0.956], ["O", 0.7871, 0.2863, 0.4283], ["O", 0.2951, 0.7826, 0.4199], ["O", 0.6282, 0.125, 0.3978], ["Sr", 0.0808, 0.0836, 0.6525], ["Sr", 0.5343, 0.4896, 0.4991], ["O", 0.2994, 0.4827, 0.9563], ["O", 0.0344, 0.8509, 0.6677], ["O", 0.6155, 0.6304, 0.9863], ["O", 0.1844, 0.6146, 0.7369], ["O", 0.8957, 0.332, 0.878], ["Sr", 0.5347, 0.3403, 0.767], ["Sr", 0.4987, 0.7223, 0.62], ["Sr", 0.5454, 0.3203, 0.5788], ["O", 0.3717, 0.3967, 0.3966], ["O", 0.3378, 0.2663, 0.5815], ["O", 0.8922, 0.716, 0.5859], ["Sr", 0.6408, 0.6582, 0.7066], ["O", 0.6396, 0.9333, 0.4858], ["Sr", 0.2693, 0.1655, 0.9317], ["O", 0.1297, 0.122, 0.9904], ["Sr", 0.8156, 0.9034, 0.5647], ["O", 0.133, 0.0768, 0.5874], ["O", 0.8047, 0.674, 0.862], ["O", 0.0025, 0.2861, 0.9607], ["Sr", 0.0677, 0.4507, 0.691], ["O", 0.4261, 0.695, 0.4896], ["O", 0.9363, 0.7697, 0.9617], ["Sr", 0.2475, 0.256, 0.5204], ["Sr", 0.6618, 0.0273, 0.6352], ["Sr", 0.3553, 0.534, 0.6978], ["O", 0.3276, 0.0403, 0.5002], ["Sr", 0.56, 0.0174, 0.9132], ["Sr", 0.3547, 0.5707, 0.8687], ["Sr", 0.1913, 0.4069, 0.6069], ["O", 0.2231, 0.2139, 0.4227], ["O", 0.1543, 0.6273, 0.885], ["O", 0.2388, 0.1801, 0.8042], ["Sr", 0.3187, 0.6085, 0.5425], ["Sr", 0.2255, 0.8453, 0.8922], ["Sr", 0.729, 0.6836, 0.9253], ["Sr", 0.7008, 0.9893, 0.7801], ["O", 0.4572, 0.9868, 0.4177], ["Sr", 0.1467, 0.9536, 0.536], ["O", 0.8606, 0.0395, 0.6158], ["Sr", 0.7516, 0.1716, 0.8518], ["Sr", 0.8998, 0.2738, 0.7731], ["O", 0.2743, 0.3402, 0.7181], ["O", 0.0123, 0.2348, 0.5082], ["O", 0.8676, 0.868, 0.759], ["O", 0.8717, 0.5643, 0.6983]]}, "structure_after_r2scan": {"lattice_angstrom": [[11.106, 0.0, 0.0], [0.0, 11.106, 0.0], [0.0, 0.0, 36.437]], "sites_fractional": [["Si", 0.9823, 0.981, 0.3821], ["Ge", 0.2717, 0.2726, 0.3812], ["Si", 0.0341, 0.5163, 0.3826], ["Ge", 0.2378, 0.737, 0.3773], ["Si", 0.524, 0.0282, 0.3797], ["Ge", 0.7377, 0.2356, 0.3837], ["Si", 0.4857, 0.4806, 0.383], ["Ge", 0.771, 0.7696, 0.3785], ["Si", 0.1267, 0.3767, 0.3429], ["Ge", 0.3847, 0.1323, 0.3422], ["Si", 0.119, 0.8771, 0.3429], ["Ge", 0.3866, 0.6236, 0.3427], ["Si", 0.6227, 0.3738, 0.345], ["Ge", 0.8838, 0.1284, 0.3447], ["Si", 0.6227, 0.8792, 0.3432], ["Ge", 0.8884, 0.6222, 0.3443], ["Si", 0.0047, 0.2519, 0.3053], ["Ge", 0.2491, 0.0031, 0.3058], ["Si", 0.0033, 0.7501, 0.3043], ["Ge", 0.2507, 0.5021, 0.3046], ["Si", 0.5062, 0.2539, 0.3039], ["Ge", 0.7508, 0.0041, 0.3054], ["Si", 0.5051, 0.7522, 0.3048], ["Ge", 0.7489, 0.5011, 0.3065], ["Si", 0.1223, 0.125, 0.2667], ["Ge", 0.3778, 0.375, 0.2667], ["Si", 0.1223, 0.625, 0.2667], ["Ge", 0.3778, 0.875, 0.2667], ["Si", 0.6223, 0.125, 0.2667], ["Ge", 0.8778, 0.375, 0.2667], ["Si", 0.6223, 0.625, 0.2667], ["Ge", 0.8778, 0.875, 0.2667], ["Si", 0.0027, 0.0, 0.2286], ["Ge", 0.2472, 0.25, 0.2286], ["Si", 0.0027, 0.5, 0.2286], ["Ge", 0.2472, 0.75, 0.2286], ["Si", 0.5027, 0.0, 0.2286], ["Ge", 0.7472, 0.25, 0.2286], ["Si", 0.5027, 0.5, 0.2286], ["Ge", 0.7472, 0.75, 0.2286], ["Si", 0.1223, 0.375, 0.1905], ["Ge", 0.3778, 0.125, 0.1905], ["Si", 0.1223, 0.875, 0.1905], ["Ge", 0.3778, 0.625, 0.1905], ["Si", 0.6223, 0.375, 0.1905], ["Ge", 0.8778, 0.125, 0.1905], ["Si", 0.6223, 0.875, 0.1905], ["Ge", 0.8778, 0.625, 0.1905], ["Si", 0.0027, 0.25, 0.1524], ["Ge", 0.2472, 0.0, 0.1524], ["Si", 0.0027, 0.75, 0.1524], ["Ge", 0.2472, 0.5, 0.1524], ["Si", 0.5027, 0.25, 0.1524], ["Ge", 0.7472, 0.0, 0.1524], ["Si", 0.5027, 0.75, 0.1524], ["Ge", 0.7472, 0.5, 0.1524], ["Si", 0.1223, 0.125, 0.1143], ["Ge", 0.3778, 0.375, 0.1143], ["Si", 0.1223, 0.625, 0.1143], ["Ge", 0.3778, 0.875, 0.1143], ["Si", 0.6223, 0.125, 0.1143], ["Ge", 0.8778, 0.375, 0.1143], ["Si", 0.6223, 0.625, 0.1143], ["Ge", 0.8778, 0.875, 0.1143], ["Si", 0.9983, 0.0004, 0.0758], ["Ge", 0.2509, 0.2464, 0.0765], ["Si", 0.0041, 0.4956, 0.0762], ["Ge", 0.246, 0.7512, 0.0758], ["Si", 0.5063, 0.9939, 0.0771], ["Ge", 0.7439, 0.2534, 0.0753], ["Si", 0.4961, 0.507, 0.0751], ["Ge", 0.7515, 0.7472, 0.0756], ["Si", 0.1324, 0.3767, 0.0387], ["Ge", 0.3744, 0.1079, 0.0402], ["Si", 0.1039, 0.8596, 0.0383], ["Ge", 0.3849, 0.6455, 0.0348], ["Si", 0.6035, 0.3698, 0.0377], ["Ge", 0.8826, 0.1345, 0.0373], ["Si", 0.6297, 0.8766, 0.0377], ["Ge", 0.8758, 0.6133, 0.0375], ["Si", 0.0331, 0.2375, 0.0009], ["Ge", 0.2263, 0.9924, 0.0033], ["Si", 0.0094, 0.7116, 0.997], ["Ge", 0.2447, 0.5209, 0.0011], ["Si", 0.5036, 0.2152, 0.0017], ["Ge", 0.7355, 0.024, 0.9997], ["Si", 0.5334, 0.751, 0.9953], ["Ge", 0.7212, 0.5073, 0.0008], ["O", 0.99, 0.1027, 0.7234], ["O", 0.6708, 0.618, 0.6456], ["O", 0.5356, 0.8403, 0.7764], ["Sr", 0.5348, 0.1207, 0.4687], ["O", 0.4166, 0.7306, 0.6853], ["Sr", 0.7873, 0.2565, 0.9348], ["O", 0.5648, 0.2435, 0.6409], ["Sr", 0.3111, 0.0416, 0.6004], ["Sr", 0.9311, 0.2004, 0.5919], ["Sr", 0.2339, 0.7178, 0.7909], ["Sr", 0.8631, 0.9542, 0.6892], ["O", 0.7754, 0.5165, 0.5003], ["O", 0.98, 0.438, 0.7922], ["O", 0.3591, 0.7772, 0.8433], ["O", 0.2013, 0.3115, 0.8885], ["O", 0.3141, 0.8184, 0.5754], ["O", 0.2376, 0.9508, 0.9571], ["Sr", 0.189, 0.402, 0.7793], ["O", 0.8756, 0.0587, 0.8097], ["Sr", 0.6875, 0.4103, 0.6695], ["Sr", 0.7205, 0.5529, 0.5803], ["Sr", 0.9547, 0.6331, 0.5275], ["Sr", 0.009, 0.9367, 0.7715], ["Sr", 0.9406, 0.6209, 0.7548], ["O", 0.3019, 0.0469, 0.6692], ["O", 0.6231, 0.1392, 0.9889], ["O", 0.235, 0.9014, 0.756], ["Sr", 0.5109, 0.4262, 0.9371], ["Sr", 0.1903, 0.7646, 0.6952], ["Sr", 0.3574, 0.2523, 0.8493], ["O", 0.9826, 0.4593, 0.4198], ["Sr", 0.4188, 0.2288, 0.6876], ["O", 0.9476, 0.8499, 0.516], ["O", 0.6851, 0.2931, 0.8021], ["O", 0.0558, 0.2854, 0.6359], ["Sr", 0.8832, 0.6665, 0.6537], ["O", 0.1145, 0.6148, 0.9855], ["O", 0.8728, 0.8891, 0.3925], ["O", 0.5295, 0.4334, 0.7118], ["O", 0.5074, 0.5377, 0.5694], ["O", 0.5513, 0.5718, 0.8895], ["Sr", 0.3805, 0.9737, 0.8092], ["O", 0.597, 0.894, 0.5869], ["O", 0.7721, 0.3459, 0.5769], ["O", 0.0264, 0.7518, 0.809], ["O", 0.5195, 0.8181, 0.9568], ["O", 0.584, 0.2763, 0.5105], ["Sr", 0.302, 0.5641, 0.4464], ["Sr", 0.2505, 0.9945, 0.4371], ["O", 0.3711, 0.4455, 0.8129], ["Sr", 0.0467, 0.1777, 0.8549], ["Sr", 0.6997, 0.4327, 0.8566], ["Sr", 0.7711, 0.5105, 0.4351], ["O", 0.323, 0.4458, 0.4966], ["Sr", 0.103, 0.4614, 0.9259], ["O", 0.598, 0.2674, 0.8953], ["O", 0.1751, 0.5722, 0.6507], ["O", 0.0399, 0.9801, 0.888], ["Sr", 0.1187, 0.7485, 0.6033], ["O", 0.4506, 0.1222, 0.7511], ["Sr", 0.7961, 0.3051, 0.5141], ["Sr", 0.4288, 0.9284, 0.7163], ["Sr", 0.213, 0.1254, 0.7422], ["O", 0.6643, 0.9288, 0.867], ["Sr", 0.4753, 0.8801, 0.5293], ["O", 0.5378, 0.5391, 0.4204], ["O", 0.1244, 0.5739, 0.5606], ["O", 0.6431, 0.9235, 0.6943], ["O", 0.4303, 0.242, 0.9652], ["Sr", 0.5809, 0.7508, 0.8376], ["O", 0.1388, 0.614, 0.3939], ["Sr", 0.9912, 0.9689, 0.9493], ["O", 0.7771, 0.0112, 0.9532], ["O", 0.7383, 0.727, 0.424], ["Sr", 0.8304, 0.8987, 0.4638], ["Sr", 0.9849, 0.5761, 0.8455], ["Sr", 0.0104, 0.2411, 0.442], ["Sr", 0.8844, 0.8698, 0.8524], ["Sr", 0.5261, 0.7854, 0.4395], ["O", 0.3612, 0.0522, 0.8802], ["O", 0.0301, 0.0265, 0.4214], ["O", 0.7398, 0.4639, 0.9546], ["O", 0.7838, 0.2801, 0.4279], ["O", 0.2913, 0.7798, 0.4205], ["O", 0.6259, 0.1216, 0.3962], ["Sr", 0.0834, 0.0731, 0.6557], ["Sr", 0.5394, 0.49, 0.5005], ["O", 0.2957, 0.4728, 0.9584], ["O", 0.023, 0.8364, 0.6628], ["O", 0.6171, 0.6304, 0.9875], ["O", 0.1635, 0.5981, 0.7391], ["O", 0.8668, 0.2906, 0.8756], ["Sr", 0.5075, 0.3342, 0.7694], ["Sr", 0.491, 0.7252, 0.619], ["Sr", 0.5299, 0.3096, 0.578], ["O", 0.3724, 0.3949, 0.3963], ["O", 0.3174, 0.2488, 0.5767], ["O", 0.8868, 0.6965, 0.5876], ["Sr", 0.6212, 0.7028, 0.7093], ["O", 0.6304, 0.9347, 0.4816], ["Sr", 0.2606, 0.1627, 0.9314], ["O", 0.1238, 0.1234, 0.9908], ["Sr", 0.8219, 0.8942, 0.575], ["O", 0.0993, 0.0166, 0.5898], ["O", 0.7923, 0.6573, 0.8617], ["O", 0.9904, 0.2891, 0.9621], ["Sr", 0.0622, 0.413, 0.6883], ["O", 0.4339, 0.6948, 0.4898], ["O", 0.9392, 0.7639, 0.9623], ["Sr", 0.2567, 0.2538, 0.5136], ["Sr", 0.6304, 0.0381, 0.6366], ["Sr", 0.3387, 0.5284, 0.6989], ["O", 0.3269, 0.0396, 0.4973], ["Sr", 0.5428, 0.0092, 0.9166], ["Sr", 0.3458, 0.5694, 0.8672], ["Sr", 0.1858, 0.4137, 0.6019], ["O", 0.2243, 0.2159, 0.4235], ["O", 0.1471, 0.6259, 0.8856], ["O", 0.2025, 0.1859, 0.805], ["Sr", 0.3222, 0.6144, 0.5416], ["Sr", 0.224, 0.8498, 0.8922], ["Sr", 0.7067, 0.6859, 0.9221], ["Sr", 0.6891, 0.9692, 0.7616], ["O", 0.4542, 0.9831, 0.4154], ["Sr", 0.1183, 0.9785, 0.528], ["O", 0.8381, 0.0415, 0.6263], ["Sr", 0.7184, 0.1444, 0.8491], ["Sr", 0.8785, 0.2586, 0.7738], ["O", 0.2471, 0.3305, 0.7178], ["O", 0.02, 0.1955, 0.5064], ["O", 0.844, 0.8234, 0.7434], ["O", 0.8687, 0.5092, 0.6995]]}, "definitions": "The barrier for holes is the channel's valence edge less the insulator's, and that for electrons is the insulator's conduction edge less the channel's. By our own rule, the glass's valence edge passes over one filled level for every 20 anions, which in oxides usually puts it 0.2 to 0.7 eV under the highest, and with nitrogen can put it further. Its conduction edge passes over up to as many empty levels that are spread over fewer than ten atoms.", "run_times": ["r²SCAN and HSE06 on the channel's crystal in our DFT code (8 atoms): 40 s on 16 vCPUs (AMD EPYC).", "melt, quench and vibrations of the glass with PET-MAD, 6 runs (100 atoms): 852 to 1,405 s each on 4 vCPUs (AMD EPYC, Intel Xeon).", "r²SCAN relaxation of the glass in our DFT code, 6 runs (100 atoms): 129 to 1,080 s each on 16 vCPUs (AMD EPYC, Intel Xeon).", "levels of the glass in our DFT code, once with HSE06 and twice with dielectric-dependent PBE0, 6 runs (100 atoms): 289 to 394 s each on 16 vCPUs (AMD EPYC, Intel Xeon).", "melt and quench of the insulator on the channel with PET-MAD, 10 runs (220 atoms): 510 to 1,125 s each on 16 vCPUs (AMD EPYC, Intel Xeon).", "r²SCAN relaxation of the stack in our DFT code, 10 runs (220 atoms): 192 to 528 s each on 16 vCPUs (AMD EPYC, Intel Xeon)."]}